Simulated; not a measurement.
{"formula": "Ba3Sn2P4", "space_group": "P2_1/c", "property": "spin–orbit splittings at the band edges", "method": {"name": "r²SCAN with spin–orbit coupling", "program": "dft", "known_error": "In our tests on 11 semiconductors with no atom heavier than tellurium, r²SCAN's split-off energies were typically 5% under the measured ones (in Carrier and Wei, arXiv:cond-mat/0403409), while its gaps are usually too narrow, and its spin splittings have had only one test against measurement (Sakano et al., arXiv:1205.3005)."}, "notes": ["The bands, and so the gap, were made self-consistent with spin–orbit coupling, with no atom moved.", "The crystal has an inversion, which with time reversal keeps every level twofold, so no band's spins are split.", "Coordinates of k are in the reciprocal axes of the conventional cell."], "caution": "The crystal's structure or ground state is in some doubt; see the notes after the results.", "values": {"r²SCAN_gap_without_the_coupling_eV": 1.0, "r²SCAN_gap_with_the_coupling_eV": 1.0, "valence_top_at": "near k = (0.42, 0, −0.08)", "conduction_bottom_at": "Γ", "valence_spin_splitting_meV": 0, "valence_spin_splitting_coefficient_α_eV_Å": 0, "conduction_spin_splitting_meV": 0, "conduction_spin_splitting_coefficient_α_eV_Å": 0}, "structure": {"cell": {"a": 7.906, "b": 19.331, "c": 7.878, "beta": 112.82}, "sites": [["Ba", "4e", 0.1813, 0.1955, 0.0515], ["Ba", "4e", 0.233, 0.0614, 0.5481], ["Ba", "4e", 0.2968, 0.688, 0.9302], ["Sn", "4e", 0.2276, 0.5055, 0.5542], ["Sn", "4e", 0.3542, 0.6203, 0.413], ["P", "4e", 0.0268, 0.5571, 0.7099], ["P", "4e", 0.0694, 0.6793, 0.1989], ["P", "4e", 0.4421, 0.1897, 0.8166], ["P", "4e", 0.4688, 0.072, 0.2811]], "relaxed_in": "r²SCAN+rVV10", "starting_structure": "a measured one from the Crystallography Open Database"}, "ground_state": {"method": "r²SCAN+rVV10", "program": "dft", "energy_above_hull_meV_per_atom": 0, "magnetic_order": "none"}, "notes_on_the_results": {"notes": ["Without the coupling, neither edge is a threefold level that lies clear of the other bands, so no split-off energy is given.", "The remaining notes are on the crystal's structure and ground state.", "At its size, the gap in r²SCAN+rVV10 is typically 20 to 40% too narrow, by our tests, and can be under half the real one."]}, "run_times": {"this_property": ["r²SCAN single point (36 atoms, 10 k-points): 37 s on 4 vCPUs (AMD EPYC).", "r²SCAN single point (36 atoms, 48 k-points): 29 s on 16 vCPUs (AMD EPYC).", "r²SCAN single point with band energies, 3 runs (36 atoms, 10 k-points): from 17 s (bands at 10 k-points) to 42 s (bands at 43 k-points) on 16 vCPUs (AMD EPYC), summing to 78 s.", "r²SCAN+SOC single point with band energies (36 atoms, 10 k-points, with a search for the band edges over many further k-points): 88 s on 16 vCPUs (AMD EPYC).", "Together these used 54 vCPU-minutes."]}}